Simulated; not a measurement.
{"formula": "Ti11Se4", "space_group": "C2/m", "property": "relaxed structure and formation energy", "method": {"name": "r²SCAN", "program": "dft", "known_error": "On compounds other than oxides and halides in our tests, it missed measured formation enthalpies by 0.06 eV per atom and volumes by 1.6% on average. Its competing phases and elements may have used one too. Put on one zero, their energies agreed within 0.13 meV per atom in nine of ten, but about one magnetic run in fifty ended in another state."}, "notes": ["A learned potential took the relaxation's first steps, and DFT finished it. No distortion of lower symmetry was looked for, except any that an order of spins or orbitals brings, so the crystal may be unstable against one.", "The hull is built from a list of measured and predicted phases of these elements, in the same method. Most of those were relaxed by a learned potential and then loosely by DFT, which in a few left the potential's cell as it was.", "In our tests the cohesive energies of 22 transition metals missed by 0.4 eV per atom on average, and a compound carries its elements' errors in proportion.", "The states at the Fermi level are averaged over about 0.1 eV.", "A label such as Ti1 counts that element's sites, in the structure's order.", "The formation energy is relative to ω-Ti (lower in r²SCAN than its usual form) and trigonal Se.", "Our list of phases has no other structure of this formula, so none was compared.", "r²SCAN can give a metal moments that are too large, or that the real one lacks, and can choose the wrong order."], "structure": {"cell": {"a": 25.611, "b": 3.431, "c": 19.249, "beta": 117.97}, "sites": [["Ti", "2a", 0, 0, 0], ["Ti", "4i", 0.0033, 0, 0.2472], ["Ti", "4i", 0.0242, 0, 0.4335], ["Ti", "4i", 0.0839, 0, 0.935], ["Ti", "4i", 0.117, 0, 0.1963], ["Ti", "4i", 0.1173, 0, 0.7102], ["Ti", "4i", 0.1449, 0, 0.3958], ["Ti", "4i", 0.1606, 0, 0.5822], ["Ti", "4i", 0.1996, 0, 0.0991], ["Ti", "4i", 0.2117, 0, 0.93], ["Ti", "4i", 0.271, 0, 0.4652], ["Ti", "4i", 0.2779, 0, 0.2934], ["Ti", "4i", 0.2896, 0, 0.6554], ["Ti", "4i", 0.4026, 0, 0.1668], ["Ti", "4i", 0.4029, 0, 0.9374], ["Ti", "4i", 0.4319, 0, 0.4284], ["Ti", "4i", 0.4883, 0, 0.8745], ["Se", "4i", 0.304, 0, 0.8002], ["Se", "4i", 0.3097, 0, 0.1849], ["Se", "4i", 0.3309, 0, 0.0101], ["Se", "4i", 0.3904, 0, 0.5321], ["Se", "4i", 0.4098, 0, 0.7203], ["Se", "4i", 0.4694, 0, 0.321]], "relaxed_in": "r²SCAN", "before_relaxation": {"source": "a calculated one from the Materials Project", "space_group": "C2/m", "cell": {"a": 25.599, "b": 3.44, "c": 19.264, "beta": 117.88}, "sites": [["Ti", "2a", 0, 0, 0], ["Ti", "4i", 0.0027, 0, 0.2462], ["Ti", "4i", 0.0238, 0, 0.4333], ["Ti", "4i", 0.0829, 0, 0.9367], ["Ti", "4i", 0.1177, 0, 0.1985], ["Ti", "4i", 0.1178, 0, 0.7113], ["Ti", "4i", 0.1453, 0, 0.3964], ["Ti", "4i", 0.1604, 0, 0.5828], ["Ti", "4i", 0.1988, 0, 0.0997], ["Ti", "4i", 0.2113, 0, 0.9297], ["Ti", "4i", 0.2706, 0, 0.4656], ["Ti", "4i", 0.2781, 0, 0.2937], ["Ti", "4i", 0.2893, 0, 0.6544], ["Ti", "4i", 0.4024, 0, 0.1658], ["Ti", "4i", 0.4032, 0, 0.9352], ["Ti", "4i", 0.432, 0, 0.4285], ["Ti", "4i", 0.4876, 0, 0.8747], ["Se", "4i", 0.3035, 0, 0.7987], ["Se", "4i", 0.3092, 0, 0.185], ["Se", "4i", 0.3316, 0, 0.0098], ["Se", "4i", 0.3907, 0, 0.5319], ["Se", "4i", 0.4102, 0, 0.7193], ["Se", "4i", 0.4691, 0, 0.3204]]}}, "values": {"formation_energy_eV_per_atom": -0.75, "energy_above_hull_meV_per_atom": 1, "cohesive_energy_eV_per_atom": 4.86, "band_gap_eV": 0.0, "states_at_fermi_level_per_eV_per_atom": 0.56, "unenhanced_sommerfeld_coefficient_mJ_per_K2_per_mol_of_atoms": 1.31, "density_g_per_cm3": 5.62, "volume_Å3_per_atom": 16.6, "magnetic_order": "antiferromagnetic", "kind_of_order_is_decided_in_this_method": true, "net_moment_μB_per_formula_unit": 0.0, "dimensions_of_bonding": 3, "is_polar": false, "nearest_neighbours_Å": {"Ti–Se": 2.51, "Ti–Ti": 2.69}, "neighbours": {"Ti1": "12 Ti (10 at 2.79 to 2.95 and 2 at 3.43 Å)", "Ti2 and Ti7": "4 Se at 2.62 to 2.64 Å and 11 Ti at 2.86 to 3.56 Å", "Ti3": "4 Se (2 at 2.60 and 2 at 2.61 Å) and 11 Ti (4 at 2.89 to 2.91 and 7 at 3.32 to 3.49 Å)", "Ti4, Ti8 and Ti13": "2 Se at 2.58 to 2.72 Å and 12 Ti at 2.71 to 3.46 Å", "Ti5": "4 Se (2 at 2.63 and 2 at 2.65 Å) and 13 Ti at 2.93 to 3.64 Å", "Ti6": "4 Se at 2.64 Å and 10 Ti at 2.91 to 3.43 Å", "Ti9": "5 Se (1 at 2.51, 2 at 2.53 and 2 at 2.62 Å) and 10 Ti at 2.93 to 3.43 Å", "Ti10": "5 Se (2 at 2.58, 2 at 2.65 and 1 at 2.70 Å) and 10 Ti at 3.02 to 3.43 Å", "Ti11 and Ti17": "13 Ti at 2.69 to 3.46 Å and 1 Se at 2.69 to 2.71 Å", "Ti12": "3 Se (1 at 2.57 and 2 at 2.65 Å) and 10 Ti at 2.76 to 3.43 Å", "Ti14": "3 Se (1 at 2.56, 1 at 2.64 and 1 at 2.70 Å) and 11 Ti at 2.75 to 3.43 Å", "Ti15": "2 Se at 2.67 and 2.79 Å and 12 Ti (9 at 2.79 to 2.96 and 3 at 3.38 to 3.43 Å)", "Ti16": "2 Se at 2.66 Å and 11 Ti (8 at 2.85 to 2.91 and 3 at 3.28 to 3.43 Å)", "Se1, Se4 and Se6": "8 Ti at 2.60 to 2.71 Å", "Se2": "7 Ti at 2.51 to 2.65 Å", "Se3": "9 Ti at 2.53 to 2.79 Å", "Se5": "8 Ti at 2.64 to 2.72 Å"}, "lowest_mixture_of_other_formulas": [{"formula": "Ti45Se16", "space_group": "C2/m", "share_of_atoms": 0.939, "formation_energy_eV_per_atom": -0.739, "structure_is_from": "the Materials Project"}, {"formula": "Ti2Se", "space_group": "Pnnm", "share_of_atoms": 0.061, "formation_energy_eV_per_atom": -0.927, "structure_is_from": "the Materials Project"}], "energy_above_that_mixture_meV_per_atom": 1}, "notes_on_the_results": {"notes": ["Through their 1 to 5 Se, Ti2 to Ti17 each share a face with 0 to 1 Ti, edges with 0 to 11 Ti, and corners with 7 to 16 Ti (Ti–Se–Ti 63 to 149°).", "The relaxed crystal is itself among the listed phases, one from the Materials Project, and the Materials Project or the COD lists a sample in its space group."]}, "run_times": {"relaxation_and_ground_state": ["The learned potential PET-MAD, first guess at the structure, which DFT may not use (45 atoms): 10 s on 4 vCPUs (Intel Xeon).", "r²SCAN single point, 7 runs (45 atoms, spin-polarised): from 22 min to 78 min (both of those: 60 k-points, light settings) on 4 vCPUs, summing to 5.3 h.", "r²SCAN single point, 8 runs (spin-polarised, light settings): from 28 s (45 atoms, 60 k-points) to 14 min (90 atoms, 40 k-points) on one H100 GPU, summing to 32 min.", "r²SCAN single point, 24 runs (spin-polarised, light settings): from 3.9 min (45 atoms, 60 k-points) to 85 min (90 atoms, 30 k-points) on 16 vCPUs, summing to 7.7 h.", "r²SCAN single point, 4 runs (spin-polarised, light settings): from 11 min (45 atoms, 60 k-points) to 87 min (90 atoms, 30 k-points) on 32 vCPUs, summing to 2.6 h.", "r²SCAN relaxation (45 atoms, 90 k-points, spin-polarised, 8 steps): 17 s on one H100 GPU.", "r²SCAN relaxation (90 atoms, 30 k-points, spin-polarised, 5 steps): 8.6 min on 16 vCPUs (AMD EPYC).", "r²SCAN single point, 5 runs (45 atoms, light settings): from 63 s (60 k-points) to 6.2 min (60 k-points, spin-polarised) on 4 vCPUs, summing to 20 min.", "r²SCAN single point, 10 runs (spin-polarised): from 2.0 min (45 atoms, 60 k-points, light settings) to 8.8 min (90 atoms, 30 k-points, light settings) on 16 vCPUs, summing to 52 min.", "r²SCAN single point, 2 runs (90 atoms, 30 k-points, spin-polarised, light settings): 9 to 15 s each on one H100 GPU.", "r²SCAN single point (90 atoms, 80 k-points, spin-polarised): 6.0 min on 32 vCPUs (AMD EPYC).", "r²SCAN single point, with its SCF unconverged, 2 runs (spin-polarised, light settings): 33 min (90 atoms, 40 k-points) and 35 min (45 atoms, 60 k-points) on 16 vCPUs.", "r²SCAN single point with band energies (90 atoms, 80 k-points, bands at 130 k-points, spin-polarised): 13 min on 32 vCPUs (AMD EPYC).", "Together these used 273 vCPU-hours and 33 min of an H100."]}}